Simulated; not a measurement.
{"formula": "Ca2HfO4", "space_group": "Pbam", "property": "point defect", "of": {"defect": "Al on Hf's site"}, "method": {"name": "HSE06 supercell at one k-point, with the atoms held where r²SCAN left them after a search in PBEsol, and corrected for its size", "program": "VASP 6.6.1, with our DFT code for the band gap and the permittivities, and pydefect 0.10.1 for the correction", "known_error": "Only two deep acceptors' levels were checked, which were 0.06 and 0.13 eV deeper than measured; it binds localised holes less deeply than our study in r²SCAN, by up to 2 eV in the widest gaps."}, "notes": ["Charges from +1 to −1 were calculated, in a supercell of 84 atoms whose images lie 11.3 Å apart. There, at one mean-value k-point, away from Γ, VASP relaxed ten defect structures with PBEsol, and then, with r²SCAN, the best at each charge that the defect held. A relaxation stops, often at its first step in the second functional, once it is predicted to gain under 4 meV more in the first or 8 meV in the second, and that gain is counted. One that runs out of steps may have up to 50 meV left. The size correction (after Kumagai and Oba) uses a static permittivity of 12 to 23 by axis.", "VASP then ran HSE06 on three of the defect's structures and on the perfect cell, with the atoms held. Those are the states that were stable in r²SCAN or might become so, and the hybrid hasn't tested any other charge. The valence-band top is the perfect cell's highest level, moved by r²SCAN's step from its k-point to the true top, and the gap of 5.5 eV is HSE06's by our DFT code. These values leave out spin–orbit coupling, which hardly changes the ground state's gap.", "This Al has no valence electron left to give once the defect's charge is −1, so at +1 the further holes are on the host's atoms. Only the nearest neighbours are listed, so longer bonds may be left out.", "The remaining notes are on the crystal's structure and ground state.", "The gap in r²SCAN is typically 20 to 30% too narrow, by our tests."], "caution": "Some of these results are doubtful; see the notes after them.", "structure": {"cell": {"a": 5.709, "b": 9.847, "c": 3.263}, "sites": [["Ca", "4g", 0.0668, 0.3195, 0], ["Hf", "2b", 0, 0, 0.5], ["O", "4g", 0.2278, 0.0444, 0], ["O", "4h", 0.1378, 0.8065, 0.5]], "relaxed_in": "r²SCAN", "starting_structure": "a calculated one from the Materials Project"}, "values": {"host_band_gap_eV": 5.47, "stable_charges": [1, -1], "further_charges_may_be_stable": true, "transition_levels": [{"charges": "+1/-1", "above_valence_band_eV": 0.92, "below_conduction_band_eV": 4.55}]}, "ground_state": {"method": "r²SCAN", "program": "our DFT code", "energy_above_hull_meV_per_atom": 3, "magnetic_order": "none"}, "notes_on_the_results": {"notes": ["As the Fermi level rises through the gap, the defect's charge goes from +1 to −1. (+1/−1) lies 0.92 eV above the valence-band top and 4.55 eV below the conduction-band bottom. It takes more than one electron at once, but there the charge 0 lies 0.09 eV higher, so near that a negative U isn't shown.", "Counting from the valence-band top, the study from r²SCAN's energies, in the same gap, has (+1/0) unsettled at 0.32 eV; (0/−1) at 1.25 eV. That study's energy at a charge of 0 isn't plain r²SCAN's, whose self-interaction tends to spread a carrier. The trapped hole's energy is taken from its orbital, as calculated in the same structure without that carrier.", "At a charge of −1, it has 6 O at 1.88 to 2.12 Å, where Hf had 6 O at 2.06 to 2.13 Å. At a charge of +1, it has 6 O at 1.78 to 2.16 Å, where Hf had 6 O at 2.06 to 2.13 Å, and lies 0.3 Å off the site, and 2 O atoms have moved 0.6 to 0.7 Å towards the defect's site, and two O have formed a bond of 1.55 Å.", "With self-interaction taken out, the study in r²SCAN traps a hole 1.25 eV from the valence-band top, at a charge of 0. Methods can differ by half an eV or more on such a carrier, even on one structure.", "HSE06 often makes so wide a gap too narrow, by a few tenths of an eV or, in the widest, by over 2 eV, so levels may lie further from one edge or both than is given, and one just inside the true gap may be missed.", "The remaining notes are on the crystal's structure and ground state.", "Learned potentials relaxed some other structures of this formula and put them higher, and DFT didn't calculate them, so one may still be lower."]}, "run_times": {"this_property": ["Our DFT code, r²SCAN single point (14 atoms, 60 k-points): 6 s on 4 vCPUs (AMD EPYC).", "Our DFT code, HSE06 single point with band energies (14 atoms, 30 k-points, bands at 2 k-points): 39 s on 16 vCPUs (AMD EPYC).", "Our DFT code, r²SCAN single point with band energies (14 atoms, 135 k-points, bands at 4 k-points): 11 s on 4 vCPUs (AMD EPYC).", "Our DFT code, r²SCAN DFPT Γ-point phonons, permittivity and Born charges with their ground state (14 atoms, 60 k-points, further k-points of its own for the field's response): 1.9 min on 4 vCPUs (Intel Xeon 6975P-C).", "pydefect, finite-size charge corrections, 18 runs: 2 to 4 s each on 4 vCPUs, summing to 49 s.", "Its runs, timed or not, include those on the perfect crystal, and the semilocal search for the defect's structures."]}}